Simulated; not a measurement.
{"formula": "BaZn3V2O8(OH)2", "space_group": "R-3m", "property": "point defect", "of": {"defect": "Mo on V's site"}, "method": {"name": "r²SCAN supercell at one k-point, searched from several starting structures in PBEsol, relaxed in VASP, given its energies by single points in our DFT code, corrected for its size, and set against HSE06's band edges", "program": "VASP 6.6.1 for the supercells' structures, with our DFT code for their energies, our DFT code for the band edges and the permittivity, and pydefect 0.10.1 for the correction", "known_error": "Twenty donors' levels were 0.15 eV from measured ones on average, but the seven deeper than 0.1 eV were 0.4 off and the worst 1.4; formation energies were 0.5 eV off for Schottky and Frenkel pairs, nearly all in halides, and a like calculation of neutral oxygen vacancies was 0.8 eV off. All those tests but the oxygen vacancies' had VASP's energies for the supercells, and not our DFT code's. The cells weren't relaxed again in our DFT code, which would usually change the energies only slightly. A capture's relaxation and emission peak are more sensitive to that."}, "notes": ["Only the nearest neighbours are listed, so longer bonds may be left out. In such a compound of V, HSE06's gap may be too wide as well as too narrow, and the levels' depths err with it. The edges' error also passes into the formation energies of charged states, and of those with a shallow or localised carrier.", "The remaining notes are on the crystal's structure and ground state.", "In our tests on thirteen oxides of pentavalent V, the gap in r²SCAN was from 13% narrower than the measured one to 30% wider, and more often wider."], "caution": "Some of these results are doubtful; see the notes after them.", "values": {"host_band_gap_eV": 4.66, "stable_charges": [1, 0], "further_charges_may_be_stable": true, "transition_levels": [{"charges": "+1/0", "above_valence_band_eV": 3.89, "below_conduction_band_eV": 0.77}], "formation_energy_with_fermi_level_at_valence_band_top_eV": {"+1": -2.42, "0": 1.47}, "formation_energy_with_fermi_level_in_mid_gap_eV": -0.09, "growth_for_these_energies": {"favours_the_defect": "most", "chemical_potentials_from_elements_at_0_K_eV": {"Mo": -2.65, "V": -4.02}, "in_equilibrium_with": ["H₂ gas at 1000 K and 1 bar", "solid Zn₂VO₄(OH) from the Materials Project", "solid ZnO from the Materials Project", "solid BaMoO₄ from the Materials Project"]}, "unpaired_electrons": {"+1": 0, "0": 1}, "capture_of_a_carrier": {"charge_before": 0, "captures": "hole", "zero_phonon_line_eV": 3.89, "relaxation_energy_eV": null, "mean_phonon_energy_meV": null, "huang_rhys_factor": null, "classical_barrier_to_nonradiative_capture_eV": null, "emission_peak_if_radiative_eV": null, "emission_width_at_300_K_eV": null}}, "structure": {"cell": {"a": 5.941, "c": 20.941}, "sites": [["Ba", "3a", 0, 0, 0], ["Zn", "9d", 0.5, 0, 0.5], ["V", "6c", 0, 0, 0.4121], ["O", "6c", 0, 0, 0.2102], ["O", "6c", 0, 0, 0.3326], ["O", "18h", 0.1607, 0.8393, 0.562], ["H", "6c", 0, 0, 0.2577]], "relaxed_in": "r²SCAN", "starting_structure": "a measured one from the Crystallography Open Database"}, "ground_state": {"method": "r²SCAN", "program": "our DFT code", "energy_above_hull_meV_per_atom": 0, "magnetic_order": "none"}, "notes_on_the_results": {"notes": ["By its imaginary polar vibration the perfect crystal would distort at 0 K, and these numbers are for the undistorted form.", "Charges from +1 to −1 were calculated, in a supercell of 72 atoms whose images lie 9.8 Å apart. There, at one mean-value k-point, away from Γ, VASP relaxed eleven defect structures with PBEsol, and then, with r²SCAN, the best at each charge that the defect held. A relaxation stops, often at its first step in the second functional, once it is predicted to gain under 4 meV more in the first or 8 meV in the second, and that gain is counted. One that runs out of steps may have up to 50 meV left. The size correction (after Kumagai and Oba) uses a static permittivity taken as 12 to 54 by axis. In our DFT code's perturbation theory with r²SCAN a polar vibration is imaginary, at 21i cm⁻¹, so the crystal has no static permittivity of its own, and that vibration is taken as real and very soft.", "Aligned by the mean electrostatic potential, HSE06's valence-band top lies 0.90 eV below r²SCAN's, and its conduction-band bottom 0.53 eV above r²SCAN's, whose gap is 3.22 eV with the supercell's settings. Unless it is said below, a deep level stays put while those edges move, so its depth changes by that edge's shift.", "The formation energies and levels are from single points in our DFT code with r²SCAN, at the same k-point, on the structures that VASP relaxed: the perfect cell's and the defect's at charges of +1 and 0. The elements' energies are our DFT code's too, as the chemical potentials are. The structures, the spins, the orbitals that decide which states count and the relaxation that follows a capture are VASP's. So are r²SCAN's own gap and band edges above.", "At a charge of +1, it has 4 O at 1.73 to 1.78 Å, where V had 4 O at 1.67 to 1.74 Å. At a charge of 0, with one unpaired electron and 75% of the atoms' spin on one Mo, it has 4 O at 1.77 to 1.85 Å, where V had 4 O at 1.67 to 1.74 Å.", "At a charge of 0 the defect can capture a hole from the valence-band top, which frees 3.89 eV. The energy that the atoms then give to phonons is too sensitive to the small forces that were left on the initial structure, so it isn't given, and nor is what follows from it. Any error in HSE06's gap passes into these energies. Transitions within Mo's own d or f shells weren't calculated.", "Where Mo has a partly filled d or f shell, its levels are less sure, since r²SCAN misplaces such a shell. At a charge of −1 the extra electrons spread widely from each of the search's usual starting structures that settled in PBEsol, whose conduction band lies too low. A DX centre isn't ruled out.", "H₂ and O₂ are taken as no richer than at 1000 K and 1 bar, and all else is at 0 K. With the Fermi level less than 2.42 eV above the valence-band top its energy is below zero, so it would form until it had pushed the Fermi level back."]}, "run_times": {"this_property": ["Our DFT code, r²SCAN single point (18 atoms, 50 k-points): 10 s on 4 vCPUs (AMD EPYC).", "Our DFT code, HSE06 single point with band energies (18 atoms, 25 k-points, bands at 3 k-points): 56 s on 16 vCPUs (AMD EPYC).", "Our DFT code, r²SCAN single point with band energies (18 atoms, 108 k-points, bands at 4 k-points): 11 s on 4 vCPUs (AMD EPYC).", "Our DFT code, r²SCAN DFPT Γ-point phonons, permittivity and Born charges with their ground state (18 atoms, 50 k-points, further k-points of its own for the field's response): 32 s on 16 vCPUs (AMD EPYC).", "pydefect, finite-size charge corrections, 11 runs: 2 to 3 s each on 4 vCPUs, summing to 23 s.", "Our DFT code, r²SCAN single point, 3 runs (72 atoms, 1 k-point): from 30 s to 79 s (spin-polarised) on 4 vCPUs (Intel Xeon), summing to 2.5 min.", "Its runs, timed or not, include those on the perfect crystal, and any on an element, but not those behind its hull of competing phases."]}}